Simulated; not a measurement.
{"formula": "C14H20CoN8O8", "space_group": "P-1", "property": "effective masses", "method": {"name": "r²SCAN+rVV10 without spin–orbit coupling or phonons, as the bare bands' conductivity masses, averaged over each edge's carriers at 300 K", "program": "The DFT code and BoltzTraP2 26.3.1"}, "notes": ["A carrier's mass is the harmonic mean over directions.", "The distance to the next band is the least at one k-point, among the states within 0.1 eV of the edge.", "A density-of-states mass is that of one band with both spins which would hold as many carriers.", "The moments are held in their order, which a real crystal may have lost at 300 K. Another order, even of nearly the same energy, can halve or double a heavy mass.", "Values are capped at 50 mₑ. A heavier mass is only rough, and the interpolation's noise can make it far too light.", "Coordinates of k are in the reciprocal axes of the conventional cell.", "The remaining notes are on the crystal's structure and ground state.", "r²SCAN makes azides too stable beside N₂. So an azide can seem stable though the real one would release energy by giving off N₂.", "Without a U, the gap in r²SCAN+rVV10 of a compound with moments on an open d shell can be several times too narrow.", "r²SCAN+rVV10 can choose the wrong magnetic order, or give one to a crystal that really has none."], "caution": "Some of these results are doubtful; see the notes after them.", "values": {"electron_mass_mₑ": 21, "electron_masses_by_direction_mₑ": {"at 17° from the normal to the ac plane": 9.1, "at 18° from [101]": 39, "at 4° from [10−1]": "over 50"}, "electron_density_of_states_mass_mₑ": 12, "effective_density_of_conduction_states_at_300_K_per_cm3": 1.1e+21, "conduction_bottom_at": "Γ", "distance_to_the_next_conduction_band_of_its_spin_eV": 0.09, "distance_to_the_conduction_bottom_of_the_other_spin_eV": 0.01, "hole_mass_mₑ": "over 50", "hole_masses_by_direction_mₑ": {"at 11° from c": "over 50", "at 14° from the normal to the bc plane": "over 50", "at 9° from b": "over 50"}, "hole_density_of_states_mass_mₑ": 15, "effective_density_of_valence_states_at_300_K_per_cm3": 1.5e+21, "valence_top_at": "zone-boundary point k = (0.5, 0, −0.5)", "distance_to_the_next_valence_band_of_its_spin_eV": 0.06, "distance_to_the_valence_top_of_the_other_spin_eV": 0.25}, "structure": {"cell": {"a": 7.264, "b": 7.521, "c": 8.484, "alpha": 92.21, "beta": 92.85, "gamma": 93.43}, "sites": [["Co", "1a", 0, 0, 0], ["C", "2i", 0.1953, 0.5826, 0.3296], ["C", "2i", 0.2607, 0.7521, 0.3771], ["C", "2i", 0.3142, 0.4694, 0.259], ["C", "2i", 0.3748, 0.5911, 0.8433], ["C", "2i", 0.4415, 0.3029, 0.7043], ["C", "2i", 0.4972, 0.5268, 0.241], ["C", "2i", 0.5004, 0.9896, 0.4104], ["O", "2i", 0.0339, 0.2738, 0.0118], ["O", "2i", 0.2085, 0.5342, 0.8466], ["O", "2i", 0.2817, 0.9872, 0.0779], ["O", "2i", 0.4443, 0.7357, 0.905], ["N", "2i", 0.0083, 0.0958, 0.3281], ["N", "2i", 0.0872, 0.9851, 0.7709], ["N", "2i", 0.101, 0.1722, 0.4281], ["N", "2i", 0.4396, 0.8052, 0.3605], ["H", "2i", 0.0626, 0.6577, 0.9393], ["H", "2i", 0.052, 0.5418, 0.344], ["H", "2i", 0.0968, 0.3484, 0.9371], ["H", "2i", 0.1749, 0.8499, 0.4273], ["H", "2i", 0.2636, 0.3381, 0.2151], ["H", "2i", 0.3335, 0.896, 0.0092], ["H", "2i", 0.3011, 0.2478, 0.7127], ["H", "2i", 0.3617, 0.0957, 0.0744], ["H", "2i", 0.3621, 0.9841, 0.6331], ["H", "2i", 0.4036, 0.0766, 0.3554]], "relaxed_in": "r²SCAN+rVV10", "starting_structure": "a measured one from the Crystallography Open Database"}, "ground_state": {"method": "r²SCAN+rVV10", "program": "dft", "energy_above_hull_meV_per_atom": 244, "magnetic_order": "ferromagnetic", "kind_of_order_is_decided_in_this_method": false}, "notes_on_the_results": {"notes": ["Electrons, whose edge lies at Γ: 9.13 mₑ at 17° from the normal to the ac plane, 38.6 at 18° from [101] and 150 at 4° from [10−1], with a harmonic mean of 21.1. Their density-of-states mass, that of one band with both spins which would hold as many carriers as all their valleys do, is 12.1 mₑ. At the edge's own wavevector, the next band of its spin lies 0.20 eV higher. Among the states within 0.1 eV of the edge, that vertical distance falls to about 0.09 eV. The other spin's edge lies about 0.01 eV higher.", "Holes, whose edge lies at the zone-boundary point k = (0.5, 0, −0.5): 140 mₑ at 11° from c, 380 at 14° from the normal to the bc plane and 1400 at 9° from b, with a harmonic mean of 290. Their density-of-states mass, that of one band with both spins which would hold as many carriers as all their valleys do, is 15.0 mₑ. At the edge's own wavevector, the next band of its spin lies 0.11 eV lower. Among the states within 0.1 eV of the edge, that vertical distance falls to about 0.06 eV. The other spin's edge lies about 0.25 eV lower.", "HSE06 puts the valence top at zone-boundary point k = (0, 0.5, 0), so the holes' masses may differ from these.", "The gap of these bands, 1.06 eV, is well under HSE06's, 2.54, but HSE06 can overstate the gaps of such compounds, so either may be the nearer.", "The remaining notes are on the crystal's structure and ground state.", "Its volume ends 6% smaller than in the measured structure from which it began. The calculation leaves out thermal and zero-point expansion.", "The magnetic order is undecided, since the lowest states are too close to rank with confidence. The spins lie 7.3 Å or more apart and hardly couple, so they would be paramagnetic at all but the lowest temperatures."], "on_the_method": {"known_error": "We have no test on magnets or on crystals of molecules or on bands as narrow as its electrons' and holes', whose masses depend strongly on the functional, and whose real carriers often hop as small polarons."}}, "run_times": {"this_property": ["r²SCAN+rVV10 single point with band energies, 4 runs (51 atoms, 96 k-points, spin-polarised): from 1.7 min (bands at 61 k-points) to 4.6 min (bands at 320 k-points) on 16 vCPUs (Intel Xeon), summing to 11 min.", "BoltzTraP2, band interpolation and Boltzmann transport (51 atoms, 9 bands, 259 irreducible k-points): 4 s on 4 vCPUs (AMD EPYC).", "Together these used 3.0 vCPU-hours."]}}